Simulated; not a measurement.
{"formula": "AcRuPN", "space_group": "P4/nmm", "property": "Mössbauer parameters", "of": {"nucleus": "99Ru"}, "method": {"name": "r²SCAN", "program": "dft", "known_error": "In our tests its isomer shifts missed 11 measured ones by 0.06 mm/s on average, of a range of 1.9."}, "notes": ["The parameters are for atoms at rest. Velocities are for the γ ray of 89.4 keV. The coupling is eQVzz, for the excited level's tabulated quadrupole moment Q of +231 mb (Stone, IAEA, INDC(NDS)-0833, 2021).", "The isomer shift is against Ru metal, from the density at the nucleus by a straight line that is fitted to the measured shifts of 11 sites. Four of those are complex ions, which we calculated in salts of our own choice. We haven't compared this nucleus's calculated couplings with measured ones.", "The values leave out spin–orbit coupling."], "values": {"sites": {"Ru": {"isomer_shift_mm_per_s": -0.39, "quadrupole_coupling_mm_per_s": 0.12, "Vzz_1e21_V_per_m2": 1.56, "asymmetry": 0, "Vzz_axis": "along c"}}}, "structure": {"origin_choice": 2, "cell": {"a": 4.048, "c": 8.212}, "sites": [["Ac", "2c", 0.25, 0.25, 0.3296], ["Ru", "2a", 0.75, 0.25, 0], ["P", "2c", 0.25, 0.25, 0.8576], ["N", "2c", 0.25, 0.25, 0.6483]], "relaxed_in": "r²SCAN", "starting_structure": "a calculated one from the Alexandria database"}, "ground_state": {"method": "r²SCAN", "program": "dft", "energy_above_hull_meV_per_atom": 0, "magnetic_order": "none"}, "notes_on_the_results": {"notes": ["By Löwdin's projections, Ru's d orbitals hold 7.50 electrons, and dxy + dx²−y² − (dxz + dyz)/2 − dz² is −0.21, with z along the axis of Vzz. These counts move charge from anions to cations, so they compare only between sites with like neighbours, and to about 0.03 electron. A positive imbalance makes Vzz more positive, but uneven p orbitals, which aren't counted, often outweigh it."]}, "run_times": {"this_property": ["r²SCAN single point with electric field gradients (8 atoms, 2,744 k-points): 15 s on 16 vCPUs (Intel Xeon).", "r²SCAN single point with electric field gradients (8 atoms, 1,352 k-points): 48 s on 4 vCPUs (Intel Xeon).", "r²SCAN single point (8 atoms, 648 k-points): 34 s on 4 vCPUs (Intel Xeon).", "Together these used 9.5 vCPU-minutes."]}}